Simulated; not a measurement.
{"formula": "B6P", "space_group": "R-3m", "property": "relaxed structure and ground state", "method": {"name": "r²SCAN+D3", "program": "dft", "in_general": "The crystal is relaxed with density functional theory in a plane-wave PAW code, using r²SCAN+D3, with spin. That is r²SCAN, a meta-GGA functional, with the D3(BJ) correction for dispersion forces. DFT starts from a learned potential's guess (PET-MAD or PET-OMat) where that lies near the starting structure, and from the starting structure too where the guess goes far. A few collinear magnetic orders are tried wherever a moment survives, and the relaxation keeps the starting symmetry unless such an order lowers it. All this is at 0 K, for perfectly ordered crystals, without zero-point energy, spin–orbit coupling or a Hubbard U. D3 adds an attraction between pairs of atoms, whose strength goes by their elements and their numbers of neighbours. It is used with Becke–Johnson damping and without its three-body term. D4 has one, but its pair terms differ too, since they depend on charges and have other fitted numbers. In the binding between layers, chains or molecules, that difference outweighed the triples in about half of 38 crystals that we compared. For some elements the pairs' strength can change abruptly with the number of neighbours, which put steps of up to 75 meV per atom in the energies of their measured crystals as we scaled the cells. Such steps turned up with Cr, Mn, Fe, Co, Ni, Ge, Mo, Tc, Ru, Pd, In, Sn, W, Re, Tl and Pb, though seldom with some of them."}, "structure": {"cell": {"a": 5.962, "c": 11.784}, "sites": [["B", "18h", 0.1045, 0.8955, 0.3825], ["B", "18h", 0.1555, 0.8445, 0.5284], ["P", "6c", 0, 0, 0.0949]], "relaxed_in": "r²SCAN+D3", "starting_structure": "a calculated one from the Materials Project", "before_relaxation": {"space_group": "R-3m", "cell": {"a": 5.979, "c": 11.828}, "sites": [["B", "18h", 0.1046, 0.8954, 0.3826], ["B", "18h", 0.1556, 0.8444, 0.5285], ["P", "6c", 0, 0, 0.0947]]}}, "values": {"volume_Å3_per_atom": 8.64, "density_g_per_cm3": 2.63, "formation_energy_eV_per_atom": -0.329, "band_gap_eV": 2.69, "least_direct_gap_eV": 2.75, "magnetic_order": "none"}, "notes_on_the_results": {"notes": ["Relaxed B₆P: space group R-3m, 14 atoms in the primitive cell, 8.64 Å³ per atom, 2.63 g/cm³", "Neighbours: B1 has 6 B at 1.73 to 1.87 Å. B2 has 5 B (2 at 1.74, 2 at 1.76 and 1 at 1.80 Å) and 1 P at 1.91 Å. P has 3 B at 1.91 Å and 1 P at 2.24 Å.", "Formation energy: −0.329 eV per atom, from α-rhombohedral B (space group R-3m) and black P (space group Cmce; measured enthalpies usually start from red P or else from white P, which lies higher).", "Magnetism: no moments survive from a start with parallel spins.", "Band gap (r²SCAN+D3): 2.69 eV, indirect, from the zone-boundary point k = (0, 0, 1.5) to the zone-boundary point k = (0.5, 0, 0.5). The least direct gap is 2.75 eV, at the zone-boundary point k = (0.5, 0, 0.5). Here k is in the reciprocal axes of the conventional cell."]}, "run_times": {"this_calculation": ["r²SCAN+D3 single point, 2 runs (14 atoms): 4 s (80 k-points, spin-polarised) and 4 s (7×7×7 k-mesh) on 4 vCPUs (AMD EPYC).", "r²SCAN+D3 relaxation (14 atoms, 80 k-points, 6 steps): 6 s on 4 vCPUs (AMD EPYC).", "r²SCAN+D3 single point with band energies, 3 runs (14 atoms, 80 k-points): from 3 s (bands at 33 k-points) to 5 s (bands at 74 k-points) on 4 vCPUs (AMD EPYC), summing to 11 s.", "s-dftd3, D3 dispersion energies at several volumes (14 atoms): 1 s on 4 vCPUs (AMD EPYC).", "Together these used 1.7 vCPU-minutes."]}}